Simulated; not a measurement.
{"formula": "Mg4Se3S", "space_group": "Pmn2_1", "property": "point defect", "of": {"defect": "Mg vacancy", "site": ["Mg", "4b", 0.2429, 0.6712, 0.0006]}, "method": {"name": "r²SCAN+rVV10 supercell at one k-point, searched from several starting structures in PBEsol, corrected for its size, and set against HSE06's band edges", "program": "VASP 6.6.1, with our DFT code for the band edges and the permittivity, and pydefect 0.10.1 for the correction", "known_error": "This sort of defect wasn't checked systematically, but donors' levels deeper than 0.1 eV were 0.4 eV from measured ones on average, and anion vacancies' 0.6 eV; formation energies were 0.5 eV off for Schottky and Frenkel pairs, nearly all in halides, and a like calculation of neutral oxygen vacancies was 0.8 eV off."}, "notes": ["Charges from +4 to −2 were calculated, in a supercell of 48 atoms whose images lie 9.8 Å apart. There, at one mean-value k-point, away from Γ, VASP relaxed 53 defect structures with PBEsol, and then, with r²SCAN+rVV10, the best at each charge that the defect held. A relaxation stops, often at its first step in the second functional, once it is predicted to gain under 4 meV more in the first or 8 meV in the second, and that gain is counted. One that runs out of steps may have up to 50 meV left. The size correction (after Kumagai and Oba) uses a static permittivity of 6.4 to 7.0 by axis. Of three sites it is on the one that is lowest at a charge of −2, by 0.02 and 0.02 eV in PBEsol. Its other charges were started only there, and on another site its levels may differ.", "The remaining notes are on the crystal's structure and ground state.", "The gap in r²SCAN+rVV10 is typically 20 to 30% too narrow, by our tests."], "caution": "Some of these results are doubtful; see the notes after them.", "values": {"stable_charges": null, "transition_levels": null, "formation_energy_with_fermi_level_at_valence_band_top_eV": null, "formation_energy_with_fermi_level_in_mid_gap_eV": null}, "structure": {"cell": {"a": 8.323, "b": 7.207, "c": 6.699}, "sites": [["Mg", "2a", 0, 0.1541, 0], ["Mg", "2a", 0, 0.8302, 0.4823], ["Mg", "4b", 0.2429, 0.6712, 0.0006], ["Se", "2a", 0, 0.163, 0.6161], ["Se", "4b", 0.2492, 0.3322, 0.1167], ["S", "2a", 0, 0.8316, 0.1162]], "relaxed_in": "r²SCAN+rVV10", "starting_structure": "a calculated one from the Alexandria database"}, "ground_state": {"method": "r²SCAN+rVV10", "program": "our DFT code", "energy_above_hull_meV_per_atom": 29, "magnetic_order": "none"}, "notes_on_the_results": {"notes": ["The band edges are HSE06's, by our DFT code, 3.9 eV apart. Aligned by the mean electrostatic potential, HSE06's valence-band top lies 0.36 eV below r²SCAN+rVV10's, and its conduction-band bottom 0.03 eV above r²SCAN+rVV10's, whose gap is 3.47 eV with the supercell's settings. Unless it is said below, a deep level stays put while those edges move, so its depth changes by that edge's shift.", "The defect's levels aren't settled, since at a charge of 0 the whole cell rearranged. Started from the same rearrangement, the perfect supercell gains nothing that matters in PBEsol, so the rearrangement is the defect's own, and reaches too far for this cell.", "The study goes on without counting those runs of the defect, so none of the numbers below is settled. As the Fermi level rises through the gap, the defect's charge goes from +2 to −1, then −2. (+2/−1) isn't settled: at a charge of 0, a state that holds its hole may be missing. The charge of +2 may not be stable at all, since the state at a charge of 0 may lie lower. (−1/−2) lies 2.25 eV above the valence-band top and 1.61 eV below the conduction-band bottom: its hole traps itself on a single Se (one with 3 Mg neighbours). That comes from the closed shell's own orbital, counted from the band edge, which avoids the self-interaction that spreads such a carrier. This level moves with that edge, so HSE06's shift is no part of its depth.", "At a charge of −2, its nearest S (at first 2.45 Å away) moves by under 0.05 Å on average, and its 3 nearest Se (at first 2.57 Å away) move about 0.05 Å inwards. At a charge of +2, one Se atom nearby moves 3.2 Å, into the empty site, and then has 1 S at 2.52 Å and 2 Se at 2.53 to 2.58 Å. At a charge of −1 the defect has the trapped hole. 78% of its orbital is on one Se, with 6% on another Se nearby. The first Se's 3 bonds to Mg, of 2.49 Å, lengthen by between 0.10 and 0.14 Å. The Se moves 0.27 Å relative to those neighbours.", "Formation energy, not settled: 1.81 eV with the Fermi level in mid-gap (0.73 eV at the valence-band top and −1.72 eV at the conduction-band bottom), under the conditions of growth that favour the defect most, with a chemical potential, counted from the element at 0 K, of −2.88 eV for Mg, in equilibrium with solid MgSe from the Materials Project and solid MgSe₂ from the Materials Project. Under the conditions that favour it least, it costs 2.88 eV more. Where the energy is below zero, the defect would form until it had moved the Fermi level. These energies put the crystal 29 meV per atom above its competing phases of other formulas, which is within the functional's error, so it is taken as level with them, which narrows the chemical potentials' range or fixes them.", "At a charge of −1 the defect can capture an electron from the conduction-band bottom, which frees 1.61 eV. Its luminescence isn't settled, since its levels aren't, so these numbers are only for information. The atoms then move, by 3.9 amu^½ Å in mass-weighted distance, and give 0.58 eV to phonons, so the emission peaks at 1.03 eV. Of that relaxation, 0.17 eV is the correction for the cell's size, mostly for the ions' polarisation beyond it. The motion and its forces are only those within the cell. By the forces that set off that motion, the phonons' mean energy is 32 meV, and so the Huang–Rhys factor is 18. That makes the band 0.32 eV wide at half its height in the cold, and 0.43 eV at 300 K. The two states' parabolas cross 0.45 eV up, which is the classical barrier to capture without light. Any error in HSE06's gap passes into these energies.", "At a charge of +4, +2, +1 and 0 at least one starting structure didn't settle, or rearranged the whole cell, and is left out. At a charge of 0 or above, the vacancy's holes can bond the anions around it in many ways. So further starting structures brought those anions together, or moved one towards the empty site. The most promising new structures, if any, were also relaxed in r²SCAN+rVV10, and count where it finds them clearly lower. A still lower one isn't ruled out.", "These further numbers aren't settled. A state at a charge of 0 isn't counted, since the whole cell rearranged. If it is counted, then by r²SCAN+rVV10's own states, at +4, +3, +2, +1, 0, −1 and −2, without the trapped one, (+2/0) lies 1.09 eV above the valence-band top, and (0/−1) lies 1.35 eV above the valence-band top.", "At a charge of +2 it has in effect become Se on Mg's site beside a vacancy of Se. No barrier to that change was calculated, so a plain vacancy may persist, with other levels. Only the nearest neighbours are listed, so longer bonds may be left out.", "The remaining notes are on the crystal's structure and ground state.", "Learned potentials relaxed some other structures of this formula and put them higher, and DFT didn't calculate them, so one may still be lower."]}, "run_times": {"this_property": ["Our DFT code, r²SCAN single point, 2 runs (16 atoms): 16 s (24 k-points) and 39 s (96 k-points) on 4 vCPUs (AMD EPYC).", "Our DFT code, r²SCAN single point with band energies (16 atoms, 24 k-points, bands at 72 k-points): 21 s on 16 vCPUs (AMD EPYC).", "Our DFT code, r²SCAN single point with band energies, 3 runs (16 atoms): from 16 s (24 k-points, bands at 5 k-points) to 25 s (54 k-points, bands at 4 k-points) on 4 vCPUs (AMD EPYC), summing to 60 s.", "Our DFT code, HSE06 single point (16 atoms, 3×3×3 k-mesh): 69 s on 16 vCPUs (AMD EPYC).", "Our DFT code, r²SCAN DFPT Γ-point phonons, permittivity and Born charges with their ground state (16 atoms, 24 k-points, further k-points of its own for the field's response): 83 s on 16 vCPUs (AMD EPYC).", "pydefect, finite-size charge corrections, 54 runs: 2 to 4 s each on 4 vCPUs, summing to 2.3 min.", "Its runs, timed or not, include those on the perfect crystal, and any on an element, but not those behind its hull of competing phases."]}}